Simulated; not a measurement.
{"formula": "Na2AgBr2Cl", "space_group": "I4/mmm", "property": "spin–orbit splittings at the band edges", "method": {"name": "r²SCAN with spin–orbit coupling", "program": "dft", "known_error": "In our tests on 11 semiconductors with no atom heavier than tellurium, r²SCAN's split-off energies were typically 5% under the measured ones (in Carrier and Wei, arXiv:cond-mat/0403409), while its gaps are usually too narrow, and its spin splittings have had only one test against measurement (Sakano et al., arXiv:1205.3005)."}, "notes": ["The bands, and so the gap, were made self-consistent with spin–orbit coupling, with no atom moved.", "The crystal has an inversion, which with time reversal keeps every level twofold, so no band's spins are split.", "Coordinates of k are in the reciprocal axes of the conventional cell.", "The remaining notes are on the crystal's structure and ground state.", "r²SCAN+rVV10 puts Cu's and Ag's filled d levels too high, so such a compound's gap is typically 1 to 2 eV too narrow, and can close."], "structure": {"cell": {"a": 4.093, "c": 16.995}, "sites": [["Na", "4e", 0, 0, 0.3407], ["Ag", "2a", 0, 0, 0], ["Br", "4e", 0, 0, 0.164], ["Cl", "2b", 0, 0, 0.5]], "relaxed_in": "r²SCAN+rVV10", "starting_structure": "a calculated one from the Alexandria database"}, "values": {"r²SCAN_gap_without_the_coupling_eV": 2.76, "r²SCAN_gap_with_the_coupling_eV": 2.74, "valence_top_at": "near k = (0.23, 0.23, 1)", "conduction_bottom_at": "Γ", "valence_spin_splitting_meV": 0, "valence_spin_splitting_coefficient_α_eV_Å": 0, "conduction_spin_splitting_meV": 0, "conduction_spin_splitting_coefficient_α_eV_Å": 0}, "ground_state": {"method": "r²SCAN+rVV10", "program": "dft", "energy_above_hull_meV_per_atom": 37, "magnetic_order": "none"}, "notes_on_the_results": {"notes": ["Without the coupling, neither edge is a threefold level that lies clear of the other bands, so no split-off energy is given.", "The remaining notes are on the crystal's structure and ground state.", "The crystal's relaxation began in space group Cmc2_1 with 12 atoms in the primitive cell, and ended within 0.03 Å of the higher symmetry of space group I4/mmm."]}, "run_times": {"this_property": ["r²SCAN single point, 2 runs (6 atoms): 7 s (64 k-points) and 7 s (243 k-points) on 4 vCPUs (Intel Xeon).", "r²SCAN single point with band energies, 5 runs (6 atoms, 64 k-points): from 4 s (bands at 11 k-points) to 7 s (bands at 15 k-points) on 4 vCPUs (Intel Xeon), summing to 28 s.", "r²SCAN+SOC single point with band energies (6 atoms, 64 k-points, with a search for the band edges over many further k-points): 5 s on 16 vCPUs (Intel Xeon).", "Together these used 4.1 vCPU-minutes."]}}